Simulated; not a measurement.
{"formula": "NaI", "space_group": "Fm-3m", "property": "sound speeds, the Debye temperature, and rough estimates of the thermal conductivity", "method": {"name": "Christoffel's equation for sound, starting from the crystal as relaxed in r²SCAN+D3", "program": "dft", "run_in": "r²SCAN+D3", "by_quantity": ["Debye temperature, longitudinal speed of sound, transverse speed of sound: r²SCAN+D3, from the elastic constants"], "in_general": "The elastic constants, from strained cells in the ground state's own method, give the speeds and the Debye temperature. Cahill's model gives the conductivity of a glass, and Slack's formula a rough one for the crystal, with no scattering calculated and the anharmonicity guessed from Poisson's ratio. In our test on 51 measured crystals, with r²SCAN's elastic constants, Slack's was typically off by a factor of 2.6, either way. The ground state's own program gives the stresses. Our own scripts fit the elastic constants to them, and apply the published formulas."}, "values": {"longitudinal_sound_speed_of_a_polycrystal_in_km/s": 2.97, "shear_sound_speed_of_a_polycrystal_in_km/s": 1.71, "Debye_mean_of_the_sound_speeds_in_km/s": 1.87, "highest_sound_speed_in_any_direction_in_km/s": 3.27, "lowest_sound_speed_in_any_direction_in_km/s": 1.49, "acoustic_impedance_of_a_polycrystal_in_MRayl": 11.3, "Debye_temperature_from_the_elastic_constants_in_K": 175, "least_lattice_thermal_conductivity_at_300_K_by_Cahill's_model_in_W/(m_K)": 0.34, "lattice_thermal_conductivity_at_300_K_by_Slack's_formula_in_W/(m_K)": 3.7}, "structure": {"cell": {"a": 6.39}, "sites": [["Na", "4a", 0, 0, 0], ["I", "4b", 0.5, 0.5, 0.5]], "relaxed_in": "r²SCAN+D3", "starting_structure": "a measured one from the Crystallography Open Database"}, "notes_on_the_results": {"notes": ["Sound, from the elastic constants by the DFT code's r²SCAN+D3: in a polycrystal 2.97 km/s lengthwise and 1.71 in shear, from a bulk modulus of 18.8 GPa, a shear modulus of 11.1 GPa and a density of 3.82 g/cm³. Its acoustic impedance is 11.3 MRayl.", "The three waves' speeds in km/s are 3.27, 1.49 and 1.49 along a. Over all directions they range from 1.49 to 3.27.", "Debye temperature: 175 K, from a mean speed of 1.87 km/s, which is over the single crystal's directions and weights the slowest waves most.", "Cahill's model gives 0.34 W/(m K) at 300 K for the conductivity that its lattice would have as a glass, which is roughly the least that it could have.", "Slack's formula gives 3.7 W/(m K) at 300 K, for 2 atoms in the primitive cell and a Grüneisen parameter of 1.52, which is only guessed from Poisson's ratio, 0.25. No scattering of phonons was calculated."]}, "run_times": {"this_calculation": ["r²SCAN+D3 relaxation in a fixed cell for the elastic constants, 2 runs (2 atoms, 7×7×7 k-mesh, 1 step): 3 s each on 4 vCPUs (Intel Xeon)."]}}